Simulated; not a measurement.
{"formula": "Co5Pt4", "space_group": "I4/mmm", "property": "plasma frequency and Fermi velocity", "method": {"name": "r²SCAN", "program": "The DFT code and BoltzTraP2 26.3.1", "known_error": "In our tests on 28 metals, its plasma frequencies missed the measured ones by 13% in the median and were mostly too high, most of all in the magnets Fe and FeSn, at 1.7 and 2.6 times the measured."}, "notes": ["BoltzTraP2 interpolated the bands from 210 irreducible k-points. The sums over the Fermi surface are at 300 K, without spin–orbit coupling. The plasma frequency is Drude's, unscreened. All electrons are taken to have one mean free path λ, which isn't calculated. Correlations that make electrons heavier are left out.", "These are the figures of the magnetic order that is given, and can change much with that order.", "The remaining notes are on the crystal's structure and ground state.", "r²SCAN puts the magnetic metals Cr, Fe and Co too low in energy beside many of their compounds, so one that has been made can seem unstable, most of all where that element is among its competing phases.", "r²SCAN can give a metal moments that are too large, or that the real one lacks, and can choose the wrong order."], "structure": {"cell": {"a": 7.953, "c": 3.73}, "sites": [["Co", "2a", 0, 0, 0], ["Co", "8i", 0.3492, 0, 0], ["Pt", "8h", 0.3337, 0.3337, 0]], "relaxed_in": "r²SCAN", "starting_structure": "a calculated one from the Alexandria database"}, "values": {"plasma_frequency_eV": 5.26, "rms_fermi_velocity_1e5_m_per_s": 5.27, "resistivity_times_mean_free_path_1e-16_ohm_m2": 11.5, "lowest_plasma_frequency_eV": 5.25, "highest_plasma_frequency_eV": 5.27, "resistivity_times_mean_free_path_along_best_axis_1e-16_ohm_m2": 9.97, "resistivity_times_mean_free_path_along_worst_axis_1e-16_ohm_m2": 12.4, "spin_polarisation_of_current_percent": 61}, "ground_state": {"method": "r²SCAN", "program": "dft", "energy_above_hull_meV_per_atom": 61, "magnetic_order": "ferromagnetic"}, "notes_on_the_results": {"notes": ["The plasma frequency is 5.25 eV in the ab plane and 5.27 along c, with a root mean square of 5.26.", "The resistivity times λ is 12.4 × 10⁻¹⁶ Ω m² in the ab plane and 9.97 along c, with a harmonic mean of 11.5.", "The mean plasma frequency is 4.72 eV for the majority spin and 2.32 eV for the minority spin, which add in squares. In these sums the two spins have 0.15 and 0.35 states per eV and atom, with root-mean-square velocities of 8.70 and 2.77 × 10⁵ m/s. With one relaxation time, the current's spin polarisation is 61%, in favour of the majority spin.", "The remaining notes are on the crystal's structure and ground state.", "Another structure of this formula, one from Alexandria in space group I4/mmm too but with its atoms arranged differently, lies 39 meV per atom below the crystal."]}, "run_times": {"this_property": ["r²SCAN single point with band energies, 3 runs (9 atoms, 1,029 k-points, spin-polarised): from 17 s (bands at 78 k-points) to 30 s (bands at 320 k-points) on 16 vCPUs (AMD EPYC), summing to 72 s.", "BoltzTraP2, band interpolation and Boltzmann transport, 2 runs (9 atoms, 16 bands): 40 s (78 irreducible k-points) and 46 s (210 irreducible k-points) on 4 vCPUs (AMD EPYC).", "Together these used 25 vCPU-minutes."]}}